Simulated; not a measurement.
{"formula": "Ca2Cu3Ga4Si", "space_group": "P-4m2", "property": "optical response and colour of a metal", "method": {"name": "r²SCAN", "program": "dft", "known_error": "In our tests on 21 metals, its reflectance near 633 nm missed the measured one by 4 percentage points in the median, but by 19 to 28 in copper, TiN and AuAl₂, and in an earlier test by 38 in VN."}, "notes": ["The spectrum is that of independent particles, without local fields or spin–orbit coupling. The free electrons' damping isn't calculated, but taken as 0.1 eV. The transitions between bands are smeared by 0.1 eV, and their lifetimes, which would smooth peaks and dips, are left out.", "A reflectance is a flat surface's at normal incidence, and the colour is that of its mirror reflection in daylight. They and ε are means over polarisations. The film is free-standing and has that mean ε, and the sunlight is AM1.5G. The sphere is far smaller than the wavelength, and a value for a range is a mean over photon energy. The dip is the lowest clear local minimum from 390 to 750 nm, and its place is only rough.", "r²SCAN puts the filled d bands of Cu too high, so any transitions from them begin too low, in a true metal by some tenths of an eV.", "The lowest plasmon is taken as the first energy at which ε₁ rises through zero with an ε₂ under 2, or under 5 if that zero is sharp. The strongest peak of energy loss can lie far higher. Over 8 eV ε₁ often grazes zero, so the plasmon can be many eV wide, and another zero could have counted. Its energy hasn't been tested against measurement."], "values": {"unscreened_plasma_energy_of_free_electrons_eV": 5.49, "least_unscreened_plasma_energy_over_polarisations_eV": 4.24, "polarisation_of_plasmon_and_onset": "across c", "lowest_plasmon_eV": 13.72, "interband_onset_eV": null, "reflectance_percent": {"450 nm": 53, "550 nm": 50, "633 nm": 53, "650 nm": 53}, "permittivity_at_633_nm": {"ε1": -1.6, "ε2": 16}, "dip_in_reflectance": {"wavelength_nm": 550, "reflectance_percent": 50}, "interband_ε2": {"0.5 eV": 62, "0.75 eV": 63, "1 eV": 30, "1.25 eV": 15, "1.5 eV": 9.4, "2 eV": 16, "3 eV": 14, "5 eV": 6.4}, "plasmonic_quality_−ε1/ε2_at_633_nm": 0.1, "colour_CIELAB": {"L*": 77, "a*": 2, "b*": -2, "C*": 3}, "sunlight_absorbed_by_an_opaque_piece_percent": 36, "daylight_through_a_10_nm_film_percent": 27, "width_of_hyperbolic_range_eV": 0.0, "absorption_of_a_small_sphere_in_water_um2_per_um3": {"400 to 700 nm": 17, "700 to 1350 nm": 6.6}, "mean_interband_ε2_from_800_to_2500_nm": 35}, "structure": {"cell": {"a": 4.038, "c": 10.699}, "sites": [["Ca", "2g", 0, 0.5, 0.2545], ["Cu", "1a", 0, 0, 0], ["Cu", "2g", 0, 0.5, 0.6347], ["Ga", "1c", 0.5, 0.5, 0.5], ["Ga", "1d", 0, 0, 0.5], ["Ga", "2g", 0, 0.5, 0.86], ["Si", "1b", 0.5, 0.5, 0]], "relaxed_in": "r²SCAN", "starting_structure": "a calculated one from the Alexandria database"}, "ground_state": {"method": "r²SCAN", "program": "dft", "energy_above_hull_meV_per_atom": 59, "magnetic_order": "none"}, "notes_on_the_results": {"notes": ["The free electrons' plasma energy is 5.49 eV (6.0 across c and 4.2 along c). The plasmon is given for light polarised across c, where the crystal conducts best. With the transitions between bands, the lowest plasmon lies at 13.72 eV, where that polarisation's ε₁ rises through zero and ε₂, with the free electrons' part, is 0.40.", "Up to 8 eV, the mean ε₂ of the transitions between bands has a local peak of 16 at 2.4 eV. For light polarised across c, the ε₂ of the transitions between bands is already over 1 at 0.3 eV, the lowest energy that is looked at, so no onset is given. A clear window, in which it stays under 1 just above the plasmon, is looked for only where the plasmon lies under 5 eV.", "At 633 nm, depending on the polarisation, it reflects 54% across c and 49% along c, a contrast of 5 points.", "The absorption of a small sphere of it in water has no strong, clear peak between 0.5 and 5 eV, but rises to 84 μm² per μm³ by 5 eV. The sphere's plasmon needs ε₁ near −3.5 and a small ε₂.", "From 2.19 eV to 3.22 eV, ε₁ is negative for one polarisation and positive for another. But to count as hyperbolic it has to be larger in size than ε₂ in both, and no such range is 0.05 eV wide. Within that stretch it comes nearest at 2.64 eV, where ε is −6.2 + 16i across c and 2.9 + 12i along c."]}, "run_times": {"this_property": ["r²SCAN single point with independent-particle optics (10 atoms, 324 k-points, 162-point k-mesh for the optics, 131 bands, k·p interpolation between the k-points): 85 s on 4 vCPUs (AMD EPYC)."]}}